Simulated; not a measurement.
{"formula": "LaMg8Zn4", "space_group": "I4/mmm", "property": "orbital make-up of the electronic states", "method": {"name": "r²SCAN, with Löwdin's projections of the states", "program": "our DFT code", "known_error": "In our tests on 61 crystals, our DFT code and VASP agreed within 0.05 eV on a centre and 1 point on a share nine times in ten, but another choice of orbitals often changes a share by 10 to 60% of itself, and typically moves a centre by 0.1 eV, or by 0.3 for an early metal's d and 0.7 for a metal's p."}, "notes": ["Our DFT code projects the states on free atoms' orbitals, made orthogonal by Löwdin's method, and our own script averages over energy, so counts and shares are approximate.", "A shell's centre is the mean energy of the middle 80% of its filled states, over all its element's atoms, and its marks are the means around their 10% and 90% points. Its count includes its share of the bonds, so a formally empty shell has one too.", "In our tests against measurement (in arXiv:1505.05245 and arXiv:2007.11150), r²SCAN put the d states of Zn and Cd 1.6 to 3.2 eV too high.", "Energies are from the Fermi level, and states are counted down to −12 eV, or −17 for La 5d and Zn 3d. A shell may have gaps between its marks, so its centre is a mean and needn't be a level. Weight in a distant band can pull a mark far out, and the centre too.", "Densities of states are of both spins, and are converged to about 5%, except beside narrow peaks and in dips. Those at the Fermi level are averaged over about 0.1 eV, so beside a steep edge they take in its tail.", "The d shell of La is wide enough to take in part of the neighbours' states, so its weight in the filled states and at the Fermi level can be too high.", "The f shell of La is empty in the free atom, so its count is mixed in from other states, and its weight in the filled states and at the Fermi level depends much on the projection."], "caution": "Some of these results are doubtful; see the notes after them.", "values": {"filled_shells": {"La 5d": {"electrons_per_atom": 3.4, "centre_eV": -1.4, "lower_mark_eV": -4.1, "upper_mark_eV": -0.3}, "La 4f": {"electrons_per_atom": 0.1, "centre_eV": -1.01, "lower_mark_eV": -3.4, "upper_mark_eV": -0.1}, "Zn 3d": {"electrons_per_atom": 10.0, "centre_eV": -7.48, "lower_mark_eV": -7.7, "upper_mark_eV": -7.3}}, "states_at_the_fermi_level_per_eV_per_atom": 0.3, "mean_states_per_eV_per_atom_in_ranges_from_the_fermi_level": {"−1.5 to 0 eV": 0.43, "−0.3 to 0 eV": 0.38, "0 to 0.3 eV": 0.29, "0 to 1.5 eV": 0.37}, "shares_at_the_fermi_level_percent": {"La 5d": 23, "La 4f": 2, "the rest": 74}, "states_at_the_fermi_level_per_eV_per_atom_of_its_element": {"La 5d": 0.9, "La 4f": 0.086, "Zn 3d": 0.004}}, "structure": {"cell": {"a": 9.772, "c": 5.535}, "sites": [["La", "2a", 0, 0, 0], ["Mg", "8i", 0.3478, 0, 0], ["Mg", "8j", 0.2835, 0.5, 0], ["Zn", "8f", 0.25, 0.25, 0.25]], "relaxed_in": "r²SCAN", "starting_structure": "a calculated one from the Alexandria database"}, "ground_state": {"method": "r²SCAN", "program": "our DFT code", "energy_above_hull_meV_per_atom": 0, "magnetic_order": "none"}, "notes_on_the_results": {"notes": ["Within 1.5 eV of the Fermi level the density of states, per eV and atom and averaged over about 0.1 eV, is highest (0.59) at the upper end of that range. Within 1.5 eV of the Fermi level it is lowest (0.28) at +0.20 eV.", "The rest of the states lies in shells that aren't named, such as most elements' outer s, or in no orbital, as between the atoms. At the Fermi level it is so large that the named shells are a poor description. Most metals' empty p shells aren't projected on, so their neighbours' counts and shares take in part of that weight."]}, "run_times": {"this_property": ["Our DFT code, r²SCAN single point with density of states (13 atoms, 8×8×8 k-mesh, 14×14×14 k-mesh for the density of states): 38 s on 16 vCPUs (AMD EPYC)."]}}